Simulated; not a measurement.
{"formula": "K2Ni3S4", "space_group": "Fddd", "property": "Seebeck coefficient against doping and temperature", "of": {"carriers": "electrons"}, "method": {"name": "Boltzmann equation at a constant relaxation time, on r²SCAN's bands with spin–orbit coupling", "program": "The DFT code and BoltzTraP2 26.3.1", "known_error": "In our tests on 18 doped crystals with gaps under 1 eV in r²SCAN, it missed 76 measured coefficients by 24 μV/K in the median, and nine in ten by under 100. Our checks add no k-points between the lines that a note describes, so a value can occasionally be off by several times what they show, above all where many bands cross near an edge, as in a supercell."}, "notes": ["Each mass is that of one parabolic band with as many electrons and the same conductivity or Seebeck coefficient. Those are of the electrons alone, and count the undoped crystal's own among them.", "The values without an axis are for grains of all orientations side by side.", "While one sign of carrier conducts, the coefficient depends on how the relaxation time changes with energy, and not on its length. The second set of values has scattering in proportion to the density of states, which in doped crystals missed measurements by more, nearly always falling short, and sometimes had the wrong sign.", "The highest power factor is sought among the dopings of 10¹⁷ to 10²¹ per cm³ that give the coefficient the carriers' own sign, and leave the Fermi level within 0.5 eV of the gap.", "Doping only moves the Fermi level in the static crystal's bands, which is crude at 10²¹ per cm³. Phonon drag and polarons are left out, and whether the crystal can be so doped or so heated isn't calculated."], "caution": "Some of these results are doubtful; see the notes after them.", "structure": {"origin_choice": 2, "cell": {"a": 5.717, "b": 10.016, "c": 26.219}, "sites": [["K", "16g", 0.125, 0.125, 0.5458], ["Ni", "8a", 0.125, 0.125, 0.125], ["Ni", "16g", 0.125, 0.125, 0.3744], ["S", "32h", 0.121, 0.2912, 0.0699]], "relaxed_in": "r²SCAN", "starting_structure": "a measured one from the Crystallography Open Database"}, "values": {"net_doping_per_cm3": [1e+18, 1e+19, 1e+20, 1e+21], "seebeck_coefficient_microvolt_per_K": {"300 K": [-674, -476, -281, -102], "600 K": [-734, -540, -342, -144], "900 K": [-402, -526, -368, -168]}, "seebeck_coefficient_with_scattering_by_density_of_states_microvolt_per_K": {"300 K": [-624, -427, -235, -80], "600 K": [-703, -508, -311, -121], "900 K": [-435, -511, -345, -148]}, "seebeck_coefficient_by_axis_microvolt_per_K": {"a": {"300 K": [-689, -491, -296, -116], "600 K": [-743, -552, -354, -153], "900 K": [-275, -511, -377, -177]}, "b": {"300 K": [-664, -466, -270, -93], "600 K": [-724, -531, -333, -138], "900 K": [-332, -509, -362, -163]}, "c": {"300 K": [-677, -478, -283, -102], "600 K": [-738, -540, -342, null], "900 K": [null, null, null, null]}}, "conductivity_over_relaxation_time_1e18_per_ohm_m_s": {"300 K": [0.02, 0.2, 2.0, 18], "600 K": [0.017, 0.17, 1.7, 15], "900 K": [0.059, 0.15, 1.3, 12]}, "conductivity_over_relaxation_time_by_axis_1e18_per_ohm_m_s": {"a": {"300 K": [0.014, 0.14, 1.4, 15], "600 K": [0.014, 0.13, 1.3, 13], "900 K": [0.057, 0.13, 1.1, 10]}, "b": {"300 K": [0.026, 0.26, 2.5, 21], "600 K": [0.02, 0.2, 1.9, 17], "900 K": [0.071, 0.17, 1.5, 13]}, "c": {"300 K": [0.021, 0.21, 2.1, 19], "600 K": [0.017, 0.17, 1.7, null], "900 K": [null, null, null, null]}}, "undoped_seebeck_coefficient_microvolt_per_K": {"600 K": -400, "900 K": -343}, "undoped_seebeck_coefficient_with_scattering_by_density_of_states_microvolt_per_K": {"600 K": -481, "900 K": -389}, "undoped_seebeck_coefficient_by_axis_microvolt_per_K": {"a": {"600 K": -133, "900 K": -194}, "b": {"600 K": -286, "900 K": -261}, "c": {"600 K": -962, "900 K": null}}, "undoped_conductivity_over_relaxation_time_1e18_per_ohm_m_s": {"600 K": 0.0016, "900 K": 0.054}, "undoped_conductivity_over_relaxation_time_by_axis_1e18_per_ohm_m_s": {"a": {"600 K": 0.0016, "900 K": 0.054}, "b": {"600 K": 0.0021, "900 K": 0.066}, "c": {"600 K": 0.0012, "900 K": null}}, "undoped_carriers_of_each_sign_per_cm3": {"600 K": 6.9e+16, "900 K": 3.1e+18}, "fermi_level_above_the_conduction_band_bottom_eV": {"300 K": [-0.14, -0.08, -0.02, 0.07], "600 K": [-0.33, -0.21, -0.09, 0.05], "900 K": [-0.45, -0.36, -0.19, 0.01]}, "conductivity_mass_in_electron_masses": {"300 K": [1.4, 1.4, 1.4, 1.6], "600 K": [1.7, 1.7, 1.7, 1.9], "900 K": [2.1, 2.1, 2.1, 2.4]}, "seebeck_mass_in_electron_masses": {"300 K": [4.1, 4.1, 4.1, 3.7], "600 K": [3.3, 3.3, 3.3, 2.9], "900 K": [2.7, 2.7, 2.7, 2.4]}, "highest_power_factor_over_relaxation_time_1e10_W_per_m_K2_s": {"300 K": 23, "600 K": 33, "900 K": 34}, "doping_at_that_power_factor_per_cm3": {"300 K": 5e+20, "600 K": 6e+20, "900 K": 7e+20}, "seebeck_coefficient_at_that_power_factor_microvolt_per_K": {"300 K": -159, "600 K": -187, "900 K": -195}, "gap_of_these_bands_eV": 0.97}, "ground_state": {"method": "r²SCAN", "program": "dft", "energy_above_hull_meV_per_atom": 0, "magnetic_order": "none"}, "notes_on_the_results": {"notes": ["The undoped crystal's own electrons and holes change the coefficient by 10 μV/K or more up to 10¹⁹ per cm³ at 900 K, and the second set's often at heavier doping and lower temperature too. Those values hang on the gap, and on giving electrons and holes the same relaxation time. r²SCAN usually makes a gap too narrow. HSE06 gives these bands a gap of 2.20 eV.", "The bands have a gap of 0.97 eV, against a gap of 0.97 eV without spin–orbit coupling.", "The sums count the calculated bands' states within 1.2 eV of the band edges, with BoltzTraP2's limit on the Fermi function's argument (fd._FD_XMAX) set to 60. For the second set, our script finds the mean squared velocity at each energy in bins of 0.005 meV, on up to eight randomly shifted k-meshes.", "BoltzTraP2 interpolated the bands from 707 k-points that symmetry leaves distinct, and misses further points near the edges by about 1 meV. The crystal's lattice planes lie up to 13.1 Å apart, so each k-point near a band edge was put on a line of 16 across the zone, at right angles to those planes. As a check, the sums were repeated with lines of half as many, and with a Fourier series that is smoother from one line to the next, each time with other random shifts. That changes the given tables of Seebeck coefficients and conductivities by 5% or less, with a coefficient's size taken as at least 86 μV/K and at most 500. Any that it changes by over 5%, or doesn't give, is null, as is an axis's coefficient wherever its conductivity is. So is any mass or power factor that rests on one, or itself changes by over 10%, or whose best doping isn't settled.", "The undoped values hang on the gap, and the coefficient above all on the assumption that electrons and holes have the same relaxation time. At 600 K they hold only for a perfect crystal, since a real one's defects can outnumber so few carriers. At 300 K so few carriers cross the gap that they aren't given.", "The remaining notes are on the crystal's structure and ground state.", "At its size, the gap in r²SCAN is typically 20 to 40% too narrow, by our tests, and can be under half the real one."]}, "run_times": {"this_property": ["r²SCAN+SOC single point with band energies, 3 runs (18 atoms, 75 k-points): from 21 s (bands at 19 k-points) to 1.8 min (bands at 160 k-points) on 16 vCPUs, summing to 2.8 min.", "r²SCAN+SOC single point with band energies, 3 runs (18 atoms, 75 k-points): from 1.7 min (bands at 181 k-points) to 3.7 min (bands at 180 k-points) on 16 vCPUs (Intel Xeon), summing to 7.3 min.", "BoltzTraP2, band interpolation and Boltzmann transport, 3 runs (18 atoms, 24 bands): from 16 s to 24 s (both of those: 707 irreducible k-points) on 4 vCPUs (AMD EPYC), summing to 57 s.", "Together these used 2.8 vCPU-hours."]}}